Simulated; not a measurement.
{"formula": "Mg4Rh3Pt", "space_group": "I4/mmm", "property": "optical response and colour of a metal", "method": {"name": "r²SCAN", "program": "dft", "known_error": "In our tests on 21 metals, its reflectance near 633 nm missed the measured one by 4 percentage points in the median, but by 19 to 28 in copper, TiN and AuAl₂, and in an earlier test by 38 in VN."}, "notes": ["The spectrum is that of independent particles, without local fields or spin–orbit coupling. The free electrons' damping isn't calculated, but taken as 0.1 eV. The transitions between bands are smeared by 0.1 eV, and their lifetimes, which would smooth peaks and dips, are left out.", "A reflectance is a flat surface's at normal incidence, and the colour is that of its mirror reflection in daylight. They and ε are means over polarisations. The film is free-standing and has that mean ε, and the sunlight is AM1.5G. The sphere is far smaller than the wavelength, and a value for a range is a mean over photon energy.", "The lowest plasmon is taken as the first energy at which ε₁ rises through zero with an ε₂ under 2, or under 5 if that zero is sharp. The strongest peak of energy loss can lie far higher. Over 8 eV ε₁ often grazes zero, so the plasmon can be many eV wide, and another zero could have counted. Its energy hasn't been tested against measurement."], "structure": {"cell": {"a": 4.378, "c": 12.408}, "sites": [["Mg", "8g", 0, 0.5, 0.1264], ["Rh", "2a", 0, 0, 0], ["Rh", "4e", 0, 0, 0.2501], ["Pt", "2b", 0, 0, 0.5]], "relaxed_in": "r²SCAN", "starting_structure": "a calculated one from the Alexandria database"}, "values": {"unscreened_plasma_energy_of_free_electrons_eV": 6.48, "least_unscreened_plasma_energy_over_polarisations_eV": 6.19, "polarisation_of_plasmon_and_onset": "none, as they are those of the mean ε", "lowest_plasmon_eV": 15.25, "interband_onset_eV": null, "reflectance_percent": {"450 nm": 54, "550 nm": 61, "633 nm": 63, "650 nm": 63}, "permittivity_at_633_nm": {"ε1": -8.4, "ε2": 15}, "interband_ε2": {"0.5 eV": 41, "0.75 eV": 26, "1 eV": 16, "1.25 eV": 13, "1.5 eV": 15, "2 eV": 15, "3 eV": 8.2, "5 eV": 5.5}, "plasmonic_quality_−ε1/ε2_at_633_nm": 0.54, "colour_CIELAB": {"L*": 82, "a*": -1, "b*": 6, "C*": 6}, "sunlight_absorbed_by_an_opaque_piece_percent": 32, "daylight_through_a_10_nm_film_percent": 31, "width_of_hyperbolic_range_eV": 0.0, "absorption_of_a_small_sphere_in_water_um2_per_um3": {"400 to 700 nm": 24, "700 to 1350 nm": 5.7}, "mean_interband_ε2_from_800_to_2500_nm": 20}, "ground_state": {"method": "r²SCAN", "program": "dft", "energy_above_hull_meV_per_atom": 1, "magnetic_order": "none"}, "notes_on_the_results": {"notes": ["The free electrons' plasma energy is 6.48 eV (6.6 across c and 6.2 along c). The mean ε₁ first rises through zero at 6.97 eV, but with an ε₂ of 2.4 that is too damped to count as a plasmon. With such a loss a zero counts only if its width is under a fifth of its energy, and this one's width is 3.40 eV. The lowest zero that is sharp, or has little loss, is the plasmon at 15.25 eV.", "Up to 8 eV, the mean ε₂ of the transitions between bands has a local peak of 16 at 1.7 eV. It is already over 1 at 0.3 eV, the lowest energy that is looked at, so no onset is given. A clear window, in which it stays under 1 just above the plasmon, is looked for only where the plasmon lies under 5 eV.", "The absorption of a small sphere of it in water has no strong, clear peak between 0.5 and 5 eV, but rises to 82 μm² per μm³ by 5 eV. The sphere's plasmon needs ε₁ near −3.5 and a small ε₂.", "From 4.25 eV to 4.41 eV, ε₁ is negative for one polarisation and positive for another. But to count as hyperbolic it has to be larger in size than ε₂ in both, and no such range is 0.05 eV wide. Within that stretch it comes nearest at 4.32 eV, where ε is −1.0 + 5.6i across c and 0.39 + 5.8i along c."]}, "run_times": {"this_property": ["r²SCAN single point with independent-particle optics (8 atoms, 512 k-points, 113 bands, k·p interpolation between the k-points): 87 s on 4 vCPUs (AMD EPYC)."]}}